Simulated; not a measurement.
{"material": "Fm-3m TiN(100) on P6₃/mmc Zn(0001)", "family": "joints between two conductors", "design": {"substrate": "Zn", "film": "TiN", "fit": 1}, "method": "One abrupt interface between two stoichiometric slabs in vacuum, at 0 K, with the film strained to the substrate. Indices are on the axes of each space group's standard setting. Each crystal was relaxed beforehand in r²SCAN+rVV10 in VASP. The learned potential PET-MAD ranked its faces and endings, and with D3 chose the arrangement, and but for magnetic metals and some other magnets set the film's thinning and inner displacements and each slab's far face, which DFT holds as they are. r²SCAN+rVV10 in our DFT code (PAW, 480 eV, dipole correction) relaxed up to 6 Å on each side of the interface, and the same atoms of each slab alone, for up to three pairs of endings. The values are those of the pair with the highest work of separation less the cost of its two cuts, which is the potential's less what the bare slabs gain in DFT.", "check_against_measurements": {"summary": "The works were compared with published values for 30 pairs. The 6 pairs of solid elements, whose values rest on estimated surface energies, were 0.27 J/m² off (root mean square), but the 24 of a metal on a carbide, nitride or boride, mostly measured as liquid drops and then raised by 28% (the median by which the solid metals' calculated surface energies exceed their liquids' measured surface tensions), were 1.3 J/m² too high on average, and their differences hardly beat predicting none (1.15 against 1.26 J/m²). The work functions of 41 faces, nearly all of elements, were 0.31 eV off, and 0.11 eV too low on average. Works between other compounds, and the distance, are unchecked. About a fifth of the library was added after this comparison: most of its magnets, ordered alloys and semimetals, every crystal of over 24 atoms, and those with Pr, Nd or a noble gas.", "properties": {"work of separation": {"bar": "missed, with an error in a change of 1.18 J/m², against a bar of 0.45 and 1.44 for predicting no change", "least_change_taken_as_resolved": "1.45 J/m²"}, "contact potential": {"bar": "missed, with an error in a change of 0.41 eV, against a bar of 0.30 and 0.82 for predicting no change", "least_change_taken_as_resolved": "0.45 eV"}}}, "warnings": ["Nothing tests how far the two crystals would react in time, or whether this interface could be grown. Other faces, endings or oxygen contents can give very different values."], "substrate": {"formula": "Zn", "space_group": "P6_3/mmc", "lattice_lengths_A": [2.628, 2.628, 4.727], "face": "(0001)", "cells_in_the_ending": 1, "outer_planes_before_relaxing": "Zn, Zn at 2.4 Å", "bare_work_function_eV": 4.3}, "film": {"formula": "TiN", "space_group": "Fm-3m", "lattice_lengths_A": [4.233, 4.233, 4.233], "face": "(100)", "cells_in_the_ending": 1, "outer_planes_before_relaxing": "TiN, TiN at 2.1 Å", "on_the_relaxed_bare_face": "each element's outermost atom lies at a depth of 0.0 Å for N and 0.2 Å for Ti", "note": "The lattice lengths are the unstrained crystal's, and the bare levels the strained film's.", "bare_work_function_eV": 2.85}, "fit": "10 cells of TiN(100) on 15 of Zn(0001), with [021] along [7-5-20], in 89.7 Å² and 195 atoms; the film is strained by +2.0% and −1.8% in the plane and +0.2% along its normal", "values": {"work_of_separation_J_per_m2": 1.07, "shortest_distance_across_A": 2.17, "contact_potential_eV": -1.44}, "standard_errors": {}, "definitions": {"work_of_separation_J_per_m2": "The energy to part the interface into two relaxed slabs, with the film still strained.", "shortest_distance_across_A": "The shortest distance between an atom of the substrate and one of the film.", "contact_potential_eV": "The film's work function less the substrate's, on the bare faces that join."}, "search": ["the learned potential PET-MAD, with D3's dispersion, relaxed 32 placings, and has a work of separation of 1.27 J/m² for this one", "Zn ends, before relaxing and in one cell of its face, in Zn, Zn at 2.4 Å", "TiN ends, before relaxing and in one cell of its face, in TiN, TiN at 2.1 Å"], "other_endings": [], "bonding": "shortest distance across 2.17 Å (N–Zn, the film's atom first); contacts within 1.17 times their covalent radii and 0.7 Å of both atoms' shortest: N–Zn 2.2 per nm² at 2.17–2.19 Å, Ti–Zn 15.6 per nm² at 2.94–3.24 Å", "structure": {"cell_A": [[-2.628, 9.103, 0.0], [-9.197, -2.276, 0.0], [0.0, 0.0, 35.84]], "symbols": "Zn Zn Zn Zn Zn Zn Zn Zn Zn Zn Zn Zn Zn Zn Zn Zn Zn Zn Zn Zn Zn Zn Zn Zn Zn Zn Zn Zn Zn Zn Zn Zn Zn Zn Zn Zn Zn Zn Zn Zn Zn Zn Zn Zn Zn Zn Zn Zn Zn Zn Zn Zn Zn Zn Zn Zn Zn Zn Zn Zn Zn Zn Zn Zn Zn Zn Zn Zn Zn Zn Zn Zn Zn Zn Zn Ti N Ti N Ti N Ti N Ti N Ti N Ti N Ti N Ti N Ti N Ti N Ti N Ti N Ti N Ti N Ti N Ti N Ti N Ti N Ti N Ti N Ti N Ti N Ti N Ti N Ti N Ti N Ti N Ti N Ti N Ti N Ti N Ti N Ti N Ti N Ti N Ti N Ti N Ti N Ti N Ti N Ti N Ti N Ti N Ti N Ti N Ti N Ti N Ti N Ti N Ti N Ti N Ti N Ti N Ti N Ti N Ti N Ti N Ti N Ti N", "substrate_atoms": 75, "positions_from_the_learned_potential_A": [[-6.58, 0.76, 6.58], [-7.89, 1.52, 8.96], [-6.57, 0.76, 11.26], [-7.85, 1.52, 13.53], [-6.34, 0.65, 16.48], [-7.89, 3.03, 6.58], [-9.2, 3.79, 8.96], [-7.88, 3.03, 11.26], [-9.18, 3.8, 13.5], [-7.77, 3.0, 16.53], [-9.2, 5.31, 6.58], [-10.52, 6.07, 8.96], [-9.2, 5.31, 11.26], [-10.48, 6.08, 13.51], [-9.3, 5.36, 16.53], [-3.95, 0.76, 6.58], [-5.26, 1.52, 8.96], [-3.94, 0.76, 11.26], [-5.29, 1.48, 13.5], [-3.91, 0.68, 15.68], [-5.26, 3.03, 6.58], [-6.57, 3.79, 8.96], [-5.26, 3.03, 11.26], [-6.61, 3.76, 13.56], [-5.29, 2.96, 15.69], [-6.58, 5.31, 6.58], [-7.89, 6.07, 8.96], [-6.57, 5.31, 11.26], [-7.93, 6.04, 13.57], [-6.67, 5.25, 15.76], [-7.89, 7.59, 6.58], [-6.57, -0.76, 8.96], [-7.88, 7.59, 11.26], [-6.59, -0.76, 13.58], [-8.01, 7.5, 15.79], [-1.32, 0.76, 6.58], [-2.63, 1.52, 8.96], [-1.31, 0.76, 11.26], [-2.63, 1.55, 13.48], [-1.36, 0.86, 15.7], [-2.64, 3.03, 6.58], [-3.95, 3.79, 8.96], [-2.63, 3.03, 11.26], [-3.94, 3.81, 13.51], [-2.63, 3.1, 15.87], [-3.95, 5.31, 6.58], [-5.26, 6.07, 8.96], [-3.94, 5.31, 11.26], [-5.26, 6.05, 13.5], [-3.92, 5.33, 15.96], [-5.26, 7.59, 6.58], [-3.95, -0.76, 8.96], [-5.26, 7.59, 11.26], [-3.96, -0.79, 13.49], [-5.24, 7.54, 15.85], [-7.89, -1.52, 6.58], [-9.2, -0.76, 8.96], [-7.88, -1.52, 11.26], [-9.14, -0.76, 13.56], [-8.12, -1.4, 16.48], [-9.2, 0.76, 6.58], [-1.32, 3.79, 8.96], [-9.2, 0.76, 11.26], [-1.28, 3.81, 13.6], [-9.07, 0.85, 15.78], [-10.52, 3.03, 6.58], [-2.63, 6.07, 8.96], [-10.51, 3.03, 11.26], [-2.62, 6.08, 13.62], [-10.41, 3.11, 15.79], [-2.64, 7.59, 6.58], [-3.95, 8.34, 8.96], [-2.63, 7.59, 11.26], [-3.94, 8.36, 13.55], [-2.6, 7.69, 15.72], [-7.69, 2.92, 29.07], [-9.79, 3.38, 29.26], [-9.8, 3.38, 27.07], [-7.69, 2.92, 27.09], [-7.69, 2.93, 24.99], [-9.79, 3.38, 24.96], [-9.8, 3.38, 22.85], [-7.69, 2.92, 22.88], [-7.7, 2.92, 20.76], [-9.8, 3.38, 20.74], [-9.82, 3.37, 18.7], [-7.7, 2.93, 18.67], [-5.2, 4.52, 29.07], [-7.3, 4.97, 29.26], [-7.3, 4.97, 27.07], [-5.2, 4.52, 27.09], [-5.2, 4.52, 24.99], [-7.3, 4.97, 24.96], [-7.3, 4.97, 22.85], [-5.2, 4.52, 22.89], [-5.2, 4.52, 20.77], [-7.3, 4.97, 20.75], [-7.28, 4.98, 18.71], [-5.2, 4.51, 18.67], [-2.7, 6.11, 29.07], [-4.8, 6.57, 29.26], [-4.8, 6.56, 27.07], [-2.7, 6.11, 27.09], [-2.7, 6.11, 24.99], [-4.8, 6.57, 24.96], [-4.81, 6.57, 22.85], [-2.7, 6.11, 22.89], [-2.71, 6.11, 20.77], [-4.81, 6.56, 20.73], [-4.8, 6.55, 18.68], [-2.71, 6.11, 18.67], [-5.98, 0.42, 29.07], [-8.08, 0.88, 29.26], [-8.09, 0.88, 27.07], [-5.98, 0.42, 27.09], [-5.99, 0.42, 24.99], [-8.09, 0.88, 24.96], [-8.09, 0.88, 22.85], [-5.99, 0.42, 22.87], [-5.99, 0.42, 20.75], [-8.09, 0.87, 20.74], [-8.13, 0.88, 18.68], [-5.98, 0.43, 18.65], [-3.49, 2.01, 29.07], [-5.59, 2.47, 29.26], [-5.59, 2.47, 27.07], [-3.49, 2.01, 27.09], [-3.49, 2.02, 24.99], [-5.59, 2.47, 24.96], [-5.59, 2.47, 22.85], [-3.49, 2.01, 22.88], [-3.49, 2.01, 20.76], [-5.6, 2.47, 20.74], [-5.57, 2.48, 18.7], [-3.49, 2.02, 18.66], [-10.19, 1.33, 29.07], [-3.09, 4.06, 29.26], [-3.1, 4.06, 27.07], [-10.19, 1.33, 27.09], [-10.19, 1.33, 24.99], [-3.09, 4.06, 24.96], [-3.09, 4.06, 22.85], [-10.19, 1.33, 22.88], [-10.19, 1.33, 20.76], [-3.1, 4.06, 20.73], [-3.1, 4.07, 18.68], [-10.2, 1.33, 18.67], [-6.9, 7.02, 29.07], [-9.0, 7.48, 29.26], [-9.01, 7.47, 27.07], [-6.9, 7.02, 27.09], [-6.91, 7.02, 24.99], [-9.01, 7.48, 24.96], [-9.01, 7.48, 22.85], [-6.91, 7.02, 22.89], [-6.91, 7.02, 20.77], [-9.01, 7.48, 20.74], [-8.97, 7.48, 18.68], [-6.9, 7.02, 18.67], [-4.41, 8.61, 29.07], [-3.88, -0.03, 29.26], [-3.88, -0.04, 27.07], [-4.41, 8.61, 27.09], [-4.41, 8.62, 24.99], [-3.88, -0.03, 24.96], [-3.88, -0.03, 22.85], [-4.41, 8.61, 22.88], [-4.41, 8.61, 20.76], [-3.89, -0.03, 20.72], [-3.86, -0.05, 18.67], [-4.41, 8.61, 18.66], [-8.48, -1.17, 29.07], [-1.38, 1.56, 29.26], [-1.39, 1.56, 27.07], [-8.48, -1.17, 27.09], [-8.48, -1.17, 24.99], [-1.39, 1.56, 24.96], [-1.39, 1.56, 22.84], [-8.48, -1.17, 22.87], [-8.48, -1.17, 20.75], [-1.39, 1.56, 20.72], [-1.41, 1.57, 18.67], [-8.49, -1.18, 18.66], [-9.4, 5.43, 29.07], [-11.5, 5.88, 29.26], [-11.5, 5.88, 27.07], [-9.4, 5.43, 27.09], [-9.4, 5.43, 24.99], [-11.5, 5.88, 24.96], [-11.51, 5.88, 22.85], [-9.4, 5.43, 22.88], [-9.4, 5.43, 20.76], [-11.5, 5.88, 20.73], [-11.53, 5.87, 18.69], [-9.4, 5.42, 18.67]], "relaxed_positions_A": [[-6.58, 0.76, 6.58], [-7.89, 1.52, 8.96], [-6.57, 0.76, 11.26], [-7.86, 1.53, 13.5], [-6.42, 0.68, 16.35], [-7.89, 3.03, 6.58], [-9.2, 3.79, 8.96], [-7.88, 3.03, 11.26], [-9.18, 3.8, 13.49], [-7.82, 2.98, 16.46], [-9.2, 5.31, 6.58], [-10.52, 6.07, 8.96], [-9.2, 5.31, 11.26], [-10.48, 6.07, 13.49], [-9.24, 5.3, 16.43], [-3.95, 0.76, 6.58], [-5.26, 1.52, 8.96], [-3.94, 0.76, 11.26], [-5.29, 1.49, 13.5], [-3.9, 0.71, 15.71], [-5.26, 3.03, 6.58], [-6.57, 3.79, 8.96], [-5.26, 3.03, 11.26], [-6.61, 3.77, 13.52], [-5.27, 2.98, 15.72], [-6.58, 5.31, 6.58], [-7.89, 6.07, 8.96], [-6.57, 5.31, 11.26], [-7.91, 6.05, 13.52], [-6.61, 5.25, 15.76], [-7.89, 7.59, 6.58], [-6.57, -0.76, 8.96], [-7.88, 7.59, 11.26], [-6.58, -0.75, 13.53], [-7.86, 7.53, 15.8], [-1.32, 0.76, 6.58], [-2.63, 1.52, 8.96], [-1.31, 0.76, 11.26], [-2.63, 1.53, 13.49], [-1.3, 0.77, 15.75], [-2.64, 3.03, 6.58], [-3.95, 3.79, 8.96], [-2.63, 3.03, 11.26], [-3.95, 3.79, 13.5], [-2.61, 3.03, 15.84], [-3.95, 5.31, 6.58], [-5.26, 6.07, 8.96], [-3.94, 5.31, 11.26], [-5.27, 6.04, 13.49], [-3.92, 5.28, 15.86], [-5.26, 7.59, 6.58], [-3.95, -0.76, 8.96], [-5.26, 7.59, 11.26], [-3.97, -0.78, 13.48], [-5.22, 7.53, 15.8], [-7.89, -1.52, 6.58], [-9.2, -0.76, 8.96], [-7.88, -1.52, 11.26], [-9.16, -0.75, 13.52], [-7.87, -1.54, 15.91], [-9.2, 0.76, 6.58], [-1.32, 3.79, 8.96], [-9.2, 0.76, 11.26], [-1.28, 3.8, 13.55], [-9.12, 0.75, 15.82], [-10.52, 3.03, 6.58], [-2.63, 6.07, 8.96], [-10.51, 3.03, 11.26], [-2.62, 6.07, 13.54], [-10.45, 3.03, 15.77], [-2.64, 7.59, 6.58], [-3.95, 8.34, 8.96], [-2.63, 7.59, 11.26], [-3.95, 8.34, 13.51], [-2.6, 7.57, 15.72], [-7.7, 2.94, 29.06], [-9.81, 3.39, 29.25], [-9.81, 3.39, 27.06], [-7.71, 2.94, 27.08], [-7.71, 2.94, 24.98], [-9.81, 3.4, 24.95], [-9.81, 3.4, 22.83], [-7.71, 2.94, 22.88], [-7.71, 2.94, 20.75], [-9.81, 3.4, 20.74], [-9.85, 3.39, 18.72], [-7.71, 2.95, 18.63], [-5.21, 4.53, 29.06], [-7.31, 4.99, 29.25], [-7.31, 4.99, 27.06], [-5.21, 4.53, 27.08], [-5.21, 4.53, 24.98], [-7.31, 4.99, 24.95], [-7.32, 4.99, 22.83], [-5.21, 4.53, 22.89], [-5.21, 4.54, 20.77], [-7.31, 4.99, 20.74], [-7.27, 5.0, 18.72], [-5.21, 4.53, 18.66], [-2.71, 6.12, 29.06], [-4.81, 6.58, 29.25], [-4.82, 6.58, 27.06], [-2.71, 6.12, 27.08], [-2.71, 6.13, 24.98], [-4.81, 6.58, 24.95], [-4.81, 6.58, 22.84], [-2.71, 6.13, 22.89], [-2.72, 6.13, 20.77], [-4.82, 6.58, 20.74], [-4.8, 6.57, 18.71], [-2.72, 6.14, 18.66], [-6.0, 0.43, 29.06], [-8.1, 0.89, 29.25], [-8.1, 0.89, 27.06], [-6.0, 0.44, 27.08], [-6.0, 0.44, 24.98], [-8.1, 0.89, 24.95], [-8.1, 0.89, 22.83], [-6.0, 0.44, 22.88], [-6.01, 0.43, 20.75], [-8.11, 0.89, 20.74], [-8.15, 0.88, 18.72], [-6.01, 0.44, 18.61], [-3.5, 2.03, 29.06], [-5.6, 2.48, 29.25], [-5.6, 2.48, 27.06], [-3.5, 2.03, 27.08], [-3.5, 2.03, 24.98], [-5.6, 2.49, 24.95], [-5.6, 2.48, 22.83], [-3.5, 2.03, 22.89], [-3.5, 2.03, 20.77], [-5.6, 2.48, 20.73], [-5.56, 2.48, 18.72], [-3.51, 2.03, 18.65], [-10.2, 1.34, 29.06], [-3.1, 4.08, 29.25], [-3.11, 4.08, 27.06], [-10.2, 1.35, 27.08], [-10.2, 1.35, 24.98], [-3.11, 4.08, 24.95], [-3.11, 4.08, 22.84], [-10.2, 1.35, 22.89], [-10.2, 1.35, 20.77], [-3.11, 4.08, 20.74], [-3.11, 4.09, 18.71], [-10.21, 1.35, 18.66], [-6.92, 7.03, 29.06], [-9.02, 7.49, 29.25], [-9.02, 7.49, 27.06], [-6.92, 7.03, 27.08], [-6.92, 7.04, 24.98], [-9.02, 7.49, 24.95], [-9.02, 7.49, 22.83], [-6.92, 7.04, 22.88], [-6.92, 7.04, 20.76], [-9.02, 7.49, 20.73], [-9.01, 7.5, 18.7], [-6.92, 7.04, 18.65], [-4.42, 8.63, 29.06], [-3.89, -0.02, 29.25], [-3.9, -0.02, 27.06], [-4.42, 8.63, 27.08], [-4.42, 8.63, 24.98], [-3.89, -0.02, 24.95], [-3.9, -0.02, 22.83], [-4.42, 8.63, 22.89], [-4.42, 8.63, 20.77], [-3.9, -0.02, 20.73], [-3.86, -0.05, 18.7], [-4.42, 8.63, 18.65], [-8.49, -1.16, 29.06], [-1.4, 1.57, 29.25], [-1.4, 1.57, 27.06], [-8.49, -1.16, 27.08], [-8.5, -1.16, 24.98], [-1.4, 1.57, 24.95], [-1.4, 1.58, 22.83], [-8.5, -1.15, 22.88], [-8.49, -1.15, 20.76], [-1.4, 1.57, 20.73], [-1.43, 1.6, 18.71], [-8.5, -1.15, 18.65], [-9.41, 5.44, 29.06], [-11.51, 5.9, 29.25], [-11.52, 5.9, 27.06], [-9.41, 5.44, 27.08], [-9.42, 5.44, 24.98], [-11.51, 5.9, 24.95], [-11.52, 5.9, 22.83], [-9.42, 5.45, 22.88], [-9.41, 5.45, 20.75], [-11.52, 5.9, 20.73], [-11.56, 5.93, 18.71], [-9.41, 5.45, 18.61]], "largest_force_eV_per_A": 0.046}, "run_times": ["structure search with the learned potential PET-MAD and D3 (195 atoms): 209 s on 16 vCPUs (AMD EPYC).", "r²SCAN+rVV10 relaxation of a slab in our DFT code, 3 runs (75 to 195 atoms): 58 to 395 s each on 16 vCPUs (AMD EPYC).", "r²SCAN+rVV10 single point of a slab in our DFT code (195 atoms): 175 s on 60 vCPUs (AMD EPYC).", "r²SCAN+rVV10 single point of a slab in our DFT code, 2 runs (75 to 120 atoms): 94 to 152 s each on 16 vCPUs (AMD EPYC)."]}